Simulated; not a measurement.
{"property": "binding of a point defect to a dislocation", "host": "SiC", "host_structure": "zinc-blende", "dislocation": "perfect screw dislocation", "burgers_vector": "1/2⟨110⟩, 3.08 Å long", "line": "⟨110⟩", "form": "glide set, reconstructed with a double period, which in r²SCAN lies 0.05 eV/Å above the lowest form found", "defect": "Si vacancy", "series": ["Substitutes for Si, and its vacancy, at the perfect screw dislocation (glide set) in 3C-SiC, by defect", "Si vacancy at the dislocations of 3C-SiC, by dislocation"], "definition": "The defect's energy in the perfect crystal less that at its best place found at the core, each over the same cell without it, so that a positive value means attraction. The defect is defined by the atoms added and removed, and may take any shape. The main value has the Fermi level at the middle of each method's own gap, and on each side the charge that HSE06 makes stable there, among those found. The cores' own bands keep their filling.", "cell": "A periodic cell of 576 atoms, 12.3 Å long along the line, has two straight dislocations of opposite sign. Each lies 15 Å from the nearest other, and the cell was strained to cancel its mean stress, except along the line. They were begun undissociated, and the cell is too small for widely split partials. One dislocation takes the defect.", "method": "Plane-wave PAW DFT in our DFT code, at 0 K, with no vibrations or spin–orbit coupling. Every run has a cutoff of 330 eV (the middle of its fade, and below the program's default for many elements) and Gaussian smearing of 0.01 eV. r²SCAN relaxed the structures, at its own lattice. The values in HSE06 and a dielectric-dependent r²SCAN hybrid (15.3% exact exchange, which is 1/ε∞ in r²SCAN) are single points on those. Each supercell's energy follows our DFT code's search for lower electronic states, magnetic ones included. The reference is a perfect supercell of 576 atoms with the same length along the line. Forces are under 0.02 eV/Å, at the k-point (¼, ¼, ¼). Charged cells have Kumagai and Oba's correction, with r²SCAN's static permittivity (a mean of 9.8), and the two cells are aligned by the potential at the atoms farthest from the cores. A charge counts only where our own test finds its carriers bound to the defect, and not spread through the cell or along a core. A carrier that only a hybrid's own relaxation would trap is missed.", "search": "At the core the learned potential PET-MAD made 62 relaxations, from unlike sites and from random leaps. At each charge of the main search another learned potential relaxed 42 starts. In 160 more in all, a neighbour had filled the vacancy. DFT relaxed 42 structures: the lowest of those and some sites picked for their strain or bonding, and at other charges its own lowest and some with a bond opened. The perfect crystal was searched likewise, with 12 in DFT.", "known_errors": "This kind of calculation missed its small check against measurements. In Si, r²SCAN binds neutral O 44% and neutral B 90% more strongly than measured, and neutral Au 53% more weakly, though measurements average over sites. A weaker check of sites, mostly against images of nitride alloys, passed with 9 of 10: in eight cases in GaN, AlN and diamond (four from one experiment) r²SCAN puts the solute on the observed side of the core, as its size alone would, and in GaN it picks the dislocation that gathers more Al, but not the one that gathers more Mg. Binding energies in other hosts, and the charge levels, are unchecked. In 15 repeats, a cell with 1.8 times the atoms changed r²SCAN's binding by 0.025 eV (3%) on average, and by up to 0.08 eV (20%) for a charged dopant in GaAs. In 5, a longer line changed it by 0.016 eV (1%) on average. In 29 random cases, two searches from different seeds, one twice as wide and neither with exchanges of atoms, gave main values within 0.05 eV in 25. For a vacancy and an interstitial in SiC they differed by 0.6 and 0.7 eV (19 and 66%). In 6 cases the energy at some charge differed by over 0.1 eV, so the other charges and the levels are less sure. On 67 bindings in 14 semiconductors, r²SCAN in VASP differed by 0.024 eV (2%) on average, and at most by 0.18 eV (43%), for Cu in InP. That leaves out five in which VASP ended in another spin state, and those in which it gave no value. In 58 tests of r²SCAN, PBEsol and RPBE on small cells, these settings gave forces within 0.5% of those at 600 eV with the default cores.", "doubts": ["Some of these results are doubtful; see the notes after them."], "charge": {"at_the_core": 1, "in_the_perfect_crystal": 2}, "binding_energy_eV": {"r²SCAN": 2.85, "HSE06": 2.47, "dielectric-dependent r²SCAN hybrid": 2.94}, "by_charge": {"+2": {"r²SCAN at the core": "2 Si at 1.82–1.96 Å from the defect's middle, 0.0 μB", "r²SCAN in the perfect crystal": "3 Si + 1 C at 1.93–2.36 Å from the defect's middle, 0.0 μB", "binding_eV": {"r²SCAN": 2.66, "HSE06": 2.47}}, "+1": {"r²SCAN in the perfect crystal": "3 Si + 1 C at 1.91–2.36 Å from the defect's middle, 1.0 μB", "binding_eV": {"r²SCAN": 3.02, "HSE06": 2.79}}, "0": {"r²SCAN at the core": "3 Si at 1.77–2.07 Å from the defect's middle, 0.0 μB", "r²SCAN in the perfect crystal": "3 Si at 1.77–1.95 Å from the defect's middle, 2.0 μB, and metastable, as freeing carriers to a band gains 0.06 eV"}, "−1": {"r²SCAN at the core": "3 Si at 1.77–2.06 Å from the defect's middle, 1.0 μB", "r²SCAN in the perfect crystal": "4 C at 2.05 Å from the defect's middle, 3.0 μB", "binding_eV": {"r²SCAN": 3.22, "HSE06": 3.46}}, "−2": {"r²SCAN at the core": "3 Si at 1.71–1.99 Å from the defect's middle, 0.0 μB, but not stable while the clean core is neutral, so the core itself may hold these carriers", "r²SCAN in the perfect crystal": "4 C at 2.02–2.07 Å from the defect's middle, 2.0 μB, and metastable, as freeing carriers to a band gains 0.46 eV"}}, "charge_levels": {"about": "Transitions between the charges that count, in eV above the perfect crystal's valence edge, so with no shallow, hydrogen-like ones. HSE06 has only the charges that r²SCAN makes stable in or near its gap, at the core or in the crystal. The core's are given only within the window in which the clean core stays neutral, as judged by the clean array's bands and by opening a bond to trap two carriers.", "r²SCAN": {"crystal's_gap": 1.72, "in_the_perfect_crystal": {"+2/+1": 1.03, "+1/−1": 1.5}, "window": [0.28, 1.72], "at_the_core": {"+2/+1": 0.67, "+1/0": 1.12, "0/−1": 1.67}, "binding_eV_with_the_Fermi_level_at_the_window's_ends": [2.66, 3.22]}, "HSE06": {"crystal's_gap": 2.23, "in_the_perfect_crystal": {"+2/+1": 1.43, "+1/−1": 2.13}, "window": [0.49, 2.23], "at_the_core": {"+2/+1": 1.11, "+1/0": 1.57, "0/−1": 2.02}, "binding_eV_with_the_Fermi_level_at_the_window's_ends": [2.47, 3.46]}}, "structures_in_r²SCAN": {"about": "Of the main states. Atoms are given in Å from the middle of the defect, with z along the line, and at the core y normal to {111}. The crystal's nearest neighbours are 1.89 Å apart.", "clean_core": {"period_ang": 6.16, "in_6.16_ang_of_line": {"rings_of_3_4_5_or_7_atoms": {"5": 4, "7": 8}, "atoms_without_their_four_usual_neighbours": {"C bonded to 1 C and 3 Si": 2, "Si bonded to 3 C and 1 Si": 2}}, "shortest_and_longest_bonds_ang": {"Si–C": [1.82, 2.04], "C–C": [1.68, 1.68], "Si–Si": [2.52, 2.52]}, "least_and_greatest_bond_angle_deg": [89, 128]}, "at_the_core": {"ang_from_the_core's_middle": 2.4, "moment_added_to_the_cell_muB": 1.0, "charge_correction_eV": 0.1, "shape": "An atom of the other element has filled the vacancy, which leaves an antisite and a vacancy of that element.", "atoms": ["Si -0.70 0.77 -1.49", "Si 1.75 0.68 -0.57", "Si -1.10 0.81 1.79", "C -0.18 -2.22 1.16", "C 2.58 -0.01 0.95", "C -2.52 0.09 -1.20", "C 0.96 -2.61 0.49", "C -0.02 0.13 3.04", "C -1.63 -2.49 0.71", "C -0.93 2.59 1.46", "C 1.79 2.56 -0.37", "C 0.02 0.16 -3.15", "C -0.89 2.64 -1.59", "Si -2.49 -1.80 -0.98", "Si 1.77 0.66 2.64", "C -2.75 0.06 1.83", "Si 2.71 -1.91 0.65"]}, "in_the_perfect_crystal": {"nearest_atoms": "3 Si + 1 C at 1.93–2.36 Å from the defect's middle", "moment_added_to_the_cell_muB": 0.0, "charge_correction_eV": 0.38, "shape": "An atom of the other element has filled the vacancy, which leaves an antisite and a vacancy of that element.", "atoms": ["Si -0.06 -1.93 0.00", "Si -0.96 0.61 1.56", "Si -0.96 0.62 -1.57", "C 2.23 0.79 0.00", "C 1.85 2.27 0.00", "C 2.61 0.11 1.32", "C 2.61 0.11 -1.32", "C 0.88 -2.46 -1.52", "C -0.87 2.47 1.51", "C 0.88 -2.46 1.52", "C -0.87 2.48 -1.51", "C 0.01 0.00 -3.04", "C 0.01 0.00 3.04", "C -2.69 -0.02 -1.53", "C -1.81 -2.51 0.00", "C -2.69 -0.02 1.53"]}}, "notes_on_the_results": {"doubts": ["Atoms over two bonds from the defect moved by up to 0.6 Å, so the core has shifted or been rebuilt, and the value holds for one defect in each 12 Å of line.", "This form of the core is metastable, and its atoms have moved, so part of the binding may be its own fall towards a lower form."]}, "run_times": ["r²SCAN relaxation of the host alone in the dipole's cell, with a search for lower electronic states, in our DFT code (576 atoms): 334 s on 16 vCPUs (AMD EPYC).", "a search of a defect's sites and shapes, with the learned potential PET-MAD, 2 runs (576 atoms): 143 to 315 s each on 16 vCPUs (Intel Xeon).", "r²SCAN relaxation of the defect in the dipole's cell, with a search for lower electronic states, in our DFT code, 42 runs (575 atoms): 24 to 108 s each on one H100.", "relaxations with a learned potential, and not DFT, 20 runs (575 atoms): 5 to 15 s each on one shared H100.", "HSE06 single point of the defect in the dipole's cell, with a search for lower electronic states, in our DFT code, 4 runs (575 atoms): 34 to 43 s each on one H100.", "HSE06 single point of the host alone in the dipole's cell, with a search for lower electronic states, in our DFT code (576 atoms): 31 s on one H100.", "r²SCAN relaxation of carriers that the clean core traps, in the dipole's cell, with a search for lower electronic states, in our DFT code, 4 runs (576 atoms): 308 to 1,838 s each on 16 vCPUs (AMD EPYC).", "HSE06 single point of carriers that the clean core traps, in the dipole's cell, with a search for lower electronic states, in our DFT code (576 atoms): 28 s on one H200.", "HSE06 single point of carriers that the clean core traps, in the dipole's cell, with a search for lower electronic states, in our DFT code (576 atoms): 31 s on one H100.", "dielectric-dependent r²SCAN hybrid single point of the defect in the dipole's cell, with a search for lower electronic states, in our DFT code (575 atoms): 55 s on one H100.", "dielectric-dependent r²SCAN hybrid single point of the host alone in the dipole's cell, with a search for lower electronic states, in our DFT code (576 atoms): 40 s on one H200.", "r²SCAN relaxation of the host alone in the perfect supercell, with a search for lower electronic states, in our DFT code (576 atoms): 245 s on 16 vCPUs (AMD EPYC).", "r²SCAN relaxation of the defect in the perfect supercell, with a search for lower electronic states, in our DFT code, 12 runs (575 atoms): 275 to 2,674 s each on 16 vCPUs (AMD EPYC).", "HSE06 single point of the defect in the perfect supercell, with a search for lower electronic states, in our DFT code, 3 runs (575 atoms): 26 to 40 s each on one H200.", "HSE06 single point of the host alone in the perfect supercell, with a search for lower electronic states, in our DFT code (576 atoms): 29 s on one H200.", "dielectric-dependent r²SCAN hybrid single point of the defect in the perfect supercell, with a search for lower electronic states, in our DFT code (575 atoms): 36 s on one H200.", "dielectric-dependent r²SCAN hybrid single point of the host alone in the perfect supercell, with a search for lower electronic states, in our DFT code (576 atoms): 36 s on one H200."]}